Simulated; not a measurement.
{"title": "Al in place of Ga, by its depth in H-covered GaN(0001)", "sort": "surface segregation", "process": "epitaxy on GaN from the vapour, or its doping, pretreatment or contamination", "equation": "Al (deep) + Ga (shallow) → Al (shallow) + Ga (deep)", "surface": "H-covered GaN(0001): the face that ends in Ga. Three top atoms in four bear H.", "series": [{"series": "surface segregation, as the dopant changes (its sublattice: cation sites; crystal: GaN; face: (0001); cover: H; with one top atom in four uncovered)", "what_changes": "the dopant", "here": "Al"}, {"series": "surface segregation, as the face changes (dopant: Al; its sublattice: cation sites; crystal: GaN; cover: H)", "what_changes": "the face", "here": "(0001), with one top atom in four uncovered"}], "method": {"slab": "The slab has 10 atomic layers, and was built at the bulk's r²SCAN+rVV10 lattice constants. Its lowest two layers are held, as is the underside's ending of H on three dangling bonds in four and BF₃ on the fourth. The top's reconstruction and cover were chosen, and weren't tested against others. The dopant was relaxed from the lattice's sites. No other form, such as an interstitial, was searched for. For this record DFT relaxed all but the 45 held atoms of the slab's 150 (AlGa₅₉B₃N₆₀H₁₈F₉), in a periodic cell of 11.01 by 11.01 Å at 120° (1.05 nm²) that is 27.5 Å high.", "dft": "Plane-wave PAW DFT in our DFT code, with a cutoff of 570 eV (around which the plane waves fade out), a 2×2 mesh of k-points shifted from Γ by 0.5 and 0.5 of a step, Gaussian smearing of 0.02 eV and a dipole correction. Structures were converged on r²SCAN+rVV10's own forces, to 0.03 eV/Å unless a doubt says otherwise, by our optimiser, in which a learned potential only chooses the next point. Each energy is then a single point with a search for lower electronic states, magnetic ones included. The values in HSE06-D3(BJ), rev-vdW-DF2, RPBE and ωB97M-V are such single points on r²SCAN+rVV10's structures, and not those methods' own minima or saddles. RPBE has no dispersion term, so can put a state that dispersion binds, as it does a large adsorbed molecule, far too high.", "search": "Each slab was relaxed by DFT from the built lattice, with no search for rebuilt forms, so a lower form may exist."}, "known_errors": ["This sort of step missed our check against measurements. Against 6 measured segregation enthalpies on Si(001) and Ge(001), r²SCAN+rVV10 was off by 0.29 eV on average (53% of their mean size), and too low in 4. On the same structures the error was 0.30 eV (53%) in HSE06-D3(BJ), 0.26 eV (47%) in rev-vdW-DF2, 0.28 eV (51%) in RPBE. Of 9 differences over 0.3 eV between those cases, r²SCAN+rVV10 had the right sign in 8, and was off by 0.39 eV (72%) on average. The references are all one laboratory's, from growth that may not have reached equilibrium, and no compound was checked.", "On our structures, mostly of non-metals, VASP's single points repeated 133 of r²SCAN+rVV10's barriers to 0.008 eV on average (1% of their mean size), and 159 reaction energies to 0.012 eV (1%). A finer k-mesh moved such values by under 0.01 eV on average (under 1%), and by 0.17 eV at most.", "Segregation energies can depend more on the k-mesh than that average, where the dopant gives a carrier. A dopant can also give its carrier to the surface's own states, and its energy then needn't have levelled off by the deep reference's layer.", "Energies are electronic ones, extrapolated to no smearing, with no zero-point, thermal or entropy terms and no spin–orbit coupling. They hold for this slab and coverage, and the slab's size wasn't varied for this case."], "values": [{"quantity": "segregation energy to the top atomic layer (a covered site)", "definition": "The neutral slab's energy with the Al atom there, less that with it in the fifth atomic layer, so it's negative where the shallower site is favoured. There is one Al atom to 105 Å² of the face, so neither state is the dilute bulk's. Where a layer has several such sites, the lowest counts. In a covered site the Al atom starts bonded to that site's H.", "eV": {"r²SCAN+rVV10": 0.59, "HSE06-D3(BJ)": 0.59, "rev-vdW-DF2": 0.57, "RPBE": 0.57, "ωB97M-V": 0.59}, "agreement": "The slab's 4 methods with dispersion agree on the sign, and span 0.02 eV, or 3% of r²SCAN+rVV10's value. RPBE, without dispersion, has the same sign as r²SCAN+rVV10."}, {"quantity": "segregation energy to the top atomic layer (a threefold site)", "definition": "As for the value before, at this site.", "eV": {"r²SCAN+rVV10": 0.33, "HSE06-D3(BJ)": 0.34, "rev-vdW-DF2": 0.36, "RPBE": 0.39, "ωB97M-V": 0.31}, "agreement": "The slab's 4 methods with dispersion agree on the sign, and span 0.05 eV, or 15% of r²SCAN+rVV10's value. RPBE, without dispersion, has the same sign as r²SCAN+rVV10."}, {"quantity": "segregation energy to the third atomic layer", "definition": "As for the value before, at this site.", "eV": {"r²SCAN+rVV10": 0.01, "HSE06-D3(BJ)": 0.0, "rev-vdW-DF2": 0.01, "RPBE": 0.0, "ωB97M-V": 0.0}, "agreement": "The slab's 4 methods with dispersion span 0.01 eV."}], "states": {"about": "All of these are r²SCAN+rVV10's, unless a key names another method. An atom's number is its place in the cell, and a bonded neighbour is any atom within about 1.3 times the sum of the covalent radii, which at a saddle can be a mere contact. A slab's gap and edges are those of the whole thin slab at its k-points, surface states and underside included, so they aren't the material's own. Those points omit Γ, so they can overstate even the slab's gap, and serve only to compare states. The dipole is the whole cell's, and is positive where its positive end is on top.", "each": [{"state": "Al in the top atomic layer (a covered site)", "formula": "AlGa₅₉B₃N₆₀H₁₈F₉", "forms_relaxed_by_dft": 1, "bonded_neighbours_Å": {"Al6": "H149 1.59, N17 1.90, N20 1.92, N16 1.92"}, "bader_charges_e": {"Al6": 2.44}, "gap_eV": {"r²SCAN+rVV10": 3.17, "HSE06-D3(BJ)": 4.06}, "band_edges_from_the_vacuum_eV": {"r²SCAN+rVV10": {"highest_filled": -7.28, "lowest_empty": -4.11}, "HSE06-D3(BJ)": {"highest_filled": -7.81, "lowest_empty": -3.75}}, "dipole_e_Å": 0.52, "positions_Å": "Al6 3.65 3.18 19.03; N16 4.58 1.64 18.36; N17 1.87 3.18 18.35; N20 4.58 4.72 18.36; H149 3.66 3.18 20.62"}, {"state": "Al in the top atomic layer (a threefold site)", "formula": "AlGa₅₉B₃N₆₀H₁₈F₉", "forms_relaxed_by_dft": 1, "bonded_neighbours_Å": {"Al1": "N23 1.83, N16 1.83, N13 1.83"}, "bader_charges_e": {"Al1": 2.45}, "gap_eV": {"r²SCAN+rVV10": 3.2, "HSE06-D3(BJ)": 4.08}, "band_edges_from_the_vacuum_eV": {"r²SCAN+rVV10": {"highest_filled": -7.18, "lowest_empty": -3.98}, "HSE06-D3(BJ)": {"highest_filled": -7.71, "lowest_empty": -3.63}}, "dipole_e_Å": 0.58, "positions_Å": "Al1 3.67 0.00 18.56; N13 1.85 0.00 18.35; N16 4.58 1.57 18.35; N23 4.58 -1.57 18.35"}, {"state": "Al in the third atomic layer", "formula": "AlGa₅₉B₃N₆₀H₁₈F₉", "forms_relaxed_by_dft": 2, "bonded_neighbours_Å": {"Al28": "N42 1.88, N40 1.88, N16 1.90, N37 1.91"}, "bader_charges_e": {"Al28": 2.5}, "gap_eV": {"r²SCAN+rVV10": 3.18, "HSE06-D3(BJ)": 4.06}, "band_edges_from_the_vacuum_eV": {"r²SCAN+rVV10": {"highest_filled": -7.17, "lowest_empty": -3.99}, "HSE06-D3(BJ)": {"highest_filled": -7.7, "lowest_empty": -3.63}}, "dipole_e_Å": 0.58, "positions_Å": "N16 4.60 1.61 18.27; Al28 4.60 1.61 16.37; N37 3.69 0.04 15.80; N40 6.38 1.58 15.76; N42 3.69 3.14 15.76"}, {"state": "Al in the fifth atomic layer", "formula": "AlGa₅₉B₃N₆₀H₁₈F₉", "forms_relaxed_by_dft": 2, "bonded_neighbours_Å": {"Al54": "N42 1.89, N65 1.89, N64 1.89, N68 1.89"}, "bader_charges_e": {"Al54": 2.5}, "gap_eV": {"r²SCAN+rVV10": 3.17, "HSE06-D3(BJ)": 4.05}, "band_edges_from_the_vacuum_eV": {"r²SCAN+rVV10": {"highest_filled": -7.16, "lowest_empty": -3.99}, "HSE06-D3(BJ)": {"highest_filled": -7.68, "lowest_empty": -3.63}}, "dipole_e_Å": 0.58, "positions_Å": "N42 3.66 3.18 15.69; Al54 3.67 3.18 13.80; N64 4.56 1.63 13.18; N65 1.88 3.18 13.18; N68 4.56 4.73 13.18"}]}, "run_times": ["r²SCAN+rVV10 relaxation in our DFT code, with the learned potential PET-MAD choosing the steps, 6 runs (150 atoms): 144 to 171 s each on 16 vCPUs (AMD EPYC).", "r²SCAN+rVV10 single point in our DFT code, with a search for lower electronic states, 6 runs (150 atoms): 230 to 368 s each on 16 vCPUs (AMD EPYC).", "rev-vdW-DF2 single point in our DFT code, with a search for lower electronic states, 4 runs (150 atoms): 162 to 205 s each on 16 vCPUs (AMD EPYC).", "RPBE single point in our DFT code, with a search for lower electronic states, 4 runs (150 atoms): 129 to 166 s each on 16 vCPUs (AMD EPYC).", "HSE06-D3(BJ) single point in our DFT code, with a search for lower electronic states, 4 runs (150 atoms): 28 to 31 s each on one H200.", "ωB97M-V single point in our DFT code, with a search for lower electronic states, 4 runs (150 atoms): 70 to 79 s each on one H200."]}